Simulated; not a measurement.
{"formula": "YSc2In", "space_group": "Immm", "property": "orbital make-up of the electronic states", "method": {"name": "r²SCAN, with Löwdin's projections of the states", "program": "our DFT code", "known_error": "In our tests on 61 crystals, our DFT code and VASP agreed within 0.05 eV on a centre and 1 point on a share nine times in ten, but another choice of orbitals often changes a share by 10 to 60% of itself, and typically moves a centre by 0.1 eV, or by 0.3 for an early metal's d and 0.7 for a metal's p."}, "notes": ["Our DFT code projects the states on free atoms' orbitals, made orthogonal by Löwdin's method, and our own script averages over energy, so counts and shares are approximate.", "A shell's centre is the mean energy of the middle 80% of its filled states, over all its element's atoms, and its marks are the means around their 10% and 90% points. Its count includes its share of the bonds, so a formally empty shell has one too.", "Energies are from the Fermi level, and states are counted down to −17 eV. A shell may have gaps between its marks, so its centre is a mean and needn't be a level. Weight in a distant band can pull a mark far out, and the centre too.", "Densities of states are of both spins, and are converged to about 5%, except beside narrow peaks and in dips. Those at the Fermi level are averaged over about 0.1 eV, so beside a steep edge they take in its tail.", "The rest of the states lies in shells that aren't named, such as most elements' outer s, or in no orbital, as between the atoms. Most metals' empty p shells aren't projected on, so their neighbours' counts and shares take in part of that weight.", "The d shells of Y and Sc are wide enough to take in part of the neighbours' states, so their weight in the filled states and at the Fermi level can be too high.", "These states are calculated without spin–orbit coupling, which would split In 5p."], "values": {"filled_shells": {"Y 4d": {"electrons_per_atom": 2.2, "centre_eV": -1.32, "lower_mark_eV": -4.2, "upper_mark_eV": -0.2}, "Sc 3d": {"electrons_per_atom": 1.8, "centre_eV": -0.92, "lower_mark_eV": -2.7, "upper_mark_eV": -0.2}, "In 5s": {"electrons_per_atom": 1.2, "centre_eV": -5.83, "lower_mark_eV": -6.9, "upper_mark_eV": -3.2}, "In 5p": {"electrons_per_atom": 2.6, "centre_eV": -2.02, "lower_mark_eV": -3.9, "upper_mark_eV": -0.6}}, "states_at_the_fermi_level_per_eV_per_atom": 0.92, "mean_states_per_eV_per_atom_in_ranges_from_the_fermi_level": {"−1.5 to 0 eV": 0.95, "−0.3 to 0 eV": 0.8, "0 to 0.3 eV": 1.1, "0 to 1.5 eV": 1.27}, "shares_at_the_fermi_level_percent": {"Sc 3d": 52, "Y 4d": 29, "In 5p": 8, "the rest": 11}, "states_at_the_fermi_level_per_eV_per_atom_of_its_element": {"Y 4d": 1.05, "Sc 3d": 0.96, "In 5s": 0.006, "In 5p": 0.3}}, "structure": {"cell": {"a": 3.665, "b": 5.185, "c": 10.908}, "sites": [["Y", "2a", 0, 0, 0], ["Sc", "4j", 0.5, 0, 0.2754], ["In", "2c", 0.5, 0.5, 0]], "relaxed_in": "r²SCAN", "starting_structure": "a calculated one from the Alexandria database"}, "ground_state": {"method": "r²SCAN", "program": "our DFT code", "energy_above_hull_meV_per_atom": 81, "magnetic_order": "none"}, "notes_on_the_results": {"notes": ["Within 1.5 eV of the Fermi level the density of states, per eV and atom and averaged over about 0.1 eV, is highest (2.23) at the upper end of that range. Within 1.5 eV of the Fermi level it is lowest (0.60) at −1.15 eV."]}, "run_times": {"this_property": ["Our DFT code, r²SCAN single point with density of states (4 atoms, 10×10×10 k-mesh, 19×19×19 k-mesh for the density of states): 14 s on 16 vCPUs (AMD EPYC)."]}}